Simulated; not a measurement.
{"formula": "AuInTe2", "space_group": "I-42m", "property": "Seebeck coefficient against doping and temperature", "of": {"carriers": "holes"}, "method": {"name": "Boltzmann equation at a constant relaxation time, on HSE06's bands with spin–orbit coupling, as our own script fitted them to its levels and r²SCAN's", "program": "The DFT code and BoltzTraP2 26.3.1", "known_error": "In our only tests with gaps over 1 eV in r²SCAN, on three oxides and TiCoSb, whose gaps reach 2.2 eV, it fell short of all 14 measured coefficients, typically by a third."}, "notes": ["BoltzTraP2 interpolated the bands from 275 k-points that symmetry leaves distinct, and misses further points near the edges by about 2 meV.", "Each mass is that of one parabolic band with as many holes and the same conductivity or Seebeck coefficient.", "The values without an axis are for grains of all orientations side by side.", "While one sign of carrier conducts, the coefficient depends on how the relaxation time changes with energy, and not on its length. The second set of values has scattering in proportion to the density of states, which in doped crystals missed measurements by more, nearly always falling short, and sometimes had the wrong sign.", "The highest power factor is sought among the dopings of 10¹⁷ to 10²¹ per cm³ that give the coefficient the carriers' own sign, and leave the Fermi level within 0.5 eV of the gap.", "Doping only moves the Fermi level in the static crystal's bands, which is crude at 10²¹ per cm³. Phonon drag and polarons are left out, and whether the crystal can be so doped or so heated isn't calculated.", "The remaining notes are on the crystal's structure and ground state.", "The gap in r²SCAN+rVV10 is typically 20 to 30% too narrow, by our tests."], "caution": "Some of these results are doubtful; see the notes after them.", "structure": {"cell": {"a": 6.231, "c": 13.747}, "sites": [["Au", "4e", 0, 0, 0.1033], ["In", "4d", 0, 0.5, 0.25], ["Te", "8i", 0.2084, 0.2084, 0.3784]], "relaxed_in": "r²SCAN+rVV10", "starting_structure": "a calculated one from the Open Quantum Materials Database"}, "values": {"net_doping_per_cm3": [1e+18, 1e+19, 1e+20, 1e+21], "seebeck_coefficient_microvolt_per_K": {"300 K": [578, 380, 188, 57], "600 K": [666, 467, 272, 104], "900 K": [719, 521, 324, 141]}, "seebeck_coefficient_with_scattering_by_density_of_states_microvolt_per_K": {"300 K": [535, 338, 151, -19], "600 K": [609, 411, 214, 31], "900 K": [659, 461, 264, 76]}, "seebeck_coefficient_by_axis_microvolt_per_K": {"a": {"300 K": [578, 380, 188, 55], "600 K": [664, 466, 271, 101], "900 K": [717, 519, 322, 138]}, "c": {"300 K": [577, 379, 188, 65], "600 K": [672, 474, 279, 116], "900 K": [728, 530, 334, 151]}}, "conductivity_over_relaxation_time_1e18_per_ohm_m_s": {"300 K": [0.049, 0.48, 4.7, 32], "600 K": [0.037, 0.37, 3.5, 25], "900 K": [0.026, 0.26, 2.6, 20]}, "conductivity_over_relaxation_time_by_axis_1e18_per_ohm_m_s": {"a": {"300 K": [0.058, 0.58, 5.6, 38], "600 K": [0.044, 0.43, 4.2, 30], "900 K": [0.031, 0.31, 3.0, 23]}, "c": {"300 K": [0.03, 0.3, 2.9, 20], "600 K": [0.023, 0.23, 2.2, 17], "900 K": [0.017, 0.17, 1.7, 14]}}, "undoped_seebeck_coefficient_microvolt_per_K": {"900 K": -455}, "undoped_seebeck_coefficient_with_scattering_by_density_of_states_microvolt_per_K": {"900 K": -911}, "undoped_seebeck_coefficient_by_axis_microvolt_per_K": {"a": {"900 K": -400}, "c": {"900 K": -595}}, "undoped_conductivity_over_relaxation_time_1e18_per_ohm_m_s": {"900 K": 0.00019}, "undoped_conductivity_over_relaxation_time_by_axis_1e18_per_ohm_m_s": {"a": {"900 K": 0.0002}, "c": {"900 K": 0.00016}}, "undoped_carriers_of_each_sign_per_cm3": {"900 K": 1900000000000000.0}, "fermi_level_below_the_valence_band_top_eV": {"300 K": [-0.11, -0.05, 0.02, 0.15], "600 K": [-0.28, -0.16, -0.04, 0.12], "900 K": [-0.49, -0.31, -0.13, 0.08]}, "conductivity_mass_in_electron_masses": {"300 K": [0.58, 0.58, 0.6, 0.88], "600 K": [0.77, 0.77, 0.8, 1.1], "900 K": [1.1, 1.1, 1.1, 1.4]}, "seebeck_mass_in_electron_masses": {"300 K": [1.9, 1.9, 1.9, 1.9], "600 K": [1.9, 1.9, 1.9, 1.9], "900 K": [1.9, 1.9, 1.9, 1.9]}, "highest_power_factor_over_relaxation_time_1e10_W_per_m_K2_s": {"300 K": 17, "600 K": 34, "900 K": 43}, "doping_at_that_power_factor_per_cm3": {"300 K": 1e+20, "600 K": 4e+20, "900 K": 6e+20}, "seebeck_coefficient_at_that_power_factor_microvolt_per_K": {"300 K": 159, "600 K": 170, "900 K": 181}, "gap_of_these_bands_eV": 1.73}, "ground_state": {"method": "r²SCAN+rVV10", "program": "dft", "energy_above_hull_meV_per_atom": 8, "magnetic_order": "none"}, "notes_on_the_results": {"notes": ["The bands are r²SCAN's, corrected by a fit to HSE06's own levels at 35 k-points. Near the edges the fit misses a point that is left out of it by about 6 meV, on average.", "The bands have a gap of 1.73 eV, against a gap of 1.35 eV in r²SCAN with spin–orbit coupling.", "Within 0.3 eV of their top, the valence bands have maxima at Γ (one valley, shared by 2 bands), at a point near k = (0.58, 0, 0) (4 valleys, in one spin–orbit branch, 0.15 eV lower), at a point near k = (0.6, 0.4, 0) (4 valleys, in one spin–orbit branch, 0.20 eV lower) and at a point near k = (0.33, 0.33, 0.97) (4 valleys, in one spin–orbit branch, 0.29 eV lower). Here k is in the reciprocal axes of the conventional cell. Valleys with a barrier of under 15 meV between them count as one. Where the coupling parts the spins, a valley that is named for a point may lie beside it.", "The undoped values hang on the gap, and the coefficient above all on the assumption that electrons and holes have the same relaxation time. At 900 K they hold only for a perfect crystal, since a real one's defects can outnumber so few carriers. At 900 K the coefficient can be tens of μV/K off, since the sums count no state over 18 kT from the Fermi level. At 300 and 600 K the gap is too wide for the sums to give them."]}, "run_times": {"this_property": ["r²SCAN single point, 2 runs (8 atoms): 8 s (32 k-points) and 14 s (147 k-points) on 4 vCPUs (AMD EPYC).", "r²SCAN single point with band energies, 2 runs (8 atoms, 32 k-points): 12 s (bands at 10 k-points) and 18 s (bands at 40 k-points) on 4 vCPUs (AMD EPYC).", "r²SCAN+SOC single point with band energies, 6 runs (8 atoms, 32 k-points): from 14 s (bands at 60 k-points) to 26 s (bands at 110 k-points) on 16 vCPUs, summing to 1.9 min.", "r²SCAN+SOC single point with band energies, 3 runs (8 atoms, 32 k-points): from 26 s (bands at 3 k-points) to 52 s (bands at 5 k-points) on 4 vCPUs (Intel Xeon), summing to 1.9 min.", "Gaussian-process model of a hybrid's correction to the bands, 3 runs: 2 to 3 s each on 4 vCPUs (AMD EPYC), summing to 7 s.", "HSE06+SOC single point with band energies, 2 runs (8 atoms, 16 k-points, light settings): 3.3 min (bands at 12 k-points) and 7.1 min (bands at 18 k-points) on 16 vCPUs (Intel Xeon).", "BoltzTraP2, band interpolation and Boltzmann transport (8 atoms, 18 bands, 275 irreducible k-points): 14 s on 4 vCPUs (AMD EPYC).", "BoltzTraP2, band interpolation and search for valleys (8 atoms, 18 bands, 275 irreducible k-points): 8 s on 4 vCPUs (AMD EPYC).", "Together these used 3.5 vCPU-hours."]}}